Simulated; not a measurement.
{"formula": "CsK3Zn2Sn2", "space_group": "Pm", "property": "orbital make-up of the electronic states", "method": {"name": "r²SCAN, with Löwdin's projections of the states", "program": "our DFT code", "known_error": "In our tests on 61 crystals, our DFT code and VASP agreed within 0.05 eV on a centre and 1 point on a share nine times in ten, but another choice of orbitals often changes a share by 10 to 60% of itself, and typically moves a centre by 0.1 eV, or by 0.3 for an early metal's d and 0.7 for a metal's p."}, "notes": ["Our DFT code projects the states on free atoms' orbitals, made orthogonal by Löwdin's method, and our own script averages over energy, so counts and shares are approximate.", "A shell's centre is the mean energy of the middle 80% of its filled states, over all its element's atoms, and its marks are the means around their 10% and 90% points. Its count includes its share of the bonds, so a formally empty shell has one too.", "In our tests against measurement (in arXiv:1505.05245 and arXiv:2007.11150), r²SCAN put the d states of Zn and Cd 1.6 to 3.2 eV too high.", "Energies are from the valence-band top, and states are counted down to −17 eV. A shell may have gaps between its marks, so its centre is a mean and needn't be a level. Weight in a distant band can pull a mark far out, and the centre too.", "The shares of the highest filled and the lowest empty state are means over any states that are degenerate with them. Those within 0.3 eV can differ, since a flatter band nearby can outweigh that state.", "The empty d shell of Cs isn't projected on, so the other atoms' shares take in part of that weight.", "These states are calculated without spin–orbit coupling, which would split Cs 5p and Sn 5p."], "caution": "Some of these results are doubtful; see the notes after them.", "values": {"filled_shells": {"Cs 5p": {"electrons_per_atom": 6.0, "centre_eV": -9.93, "lower_mark_eV": -10.0, "upper_mark_eV": -9.8}, "K 3p": {"electrons_per_atom": 6.0, "centre_eV": -15.36, "lower_mark_eV": -15.6, "upper_mark_eV": -15.2}, "Zn 3d": {"electrons_per_atom": 10.0, "centre_eV": -7.11, "lower_mark_eV": -7.4, "upper_mark_eV": -6.8}, "Sn 5s": {"electrons_per_atom": 1.7, "centre_eV": -6.46, "lower_mark_eV": -8.1, "upper_mark_eV": -3.0}, "Sn 5p": {"electrons_per_atom": 4.0, "centre_eV": -1.1, "lower_mark_eV": -3.3, "upper_mark_eV": -0.2}}, "shares_within_0.3_eV_of_the_valence_band_top_percent": {"Sn 5p": 82, "Zn 3d": 1, "the rest": 17}, "shares_within_0.3_eV_of_the_conduction_band_bottom_percent": {"Sn 5p": 18, "Sn 5s": 1, "the rest": 81}, "shares_of_the_highest_filled_state_percent": {"Sn 5p": 86, "Zn 3d": 1, "the rest": 13}, "shares_of_the_lowest_empty_state_percent": {"Sn 5p": 22, "Sn 5s": 3, "the rest": 75}}, "structure": {"cell": {"a": 6.631, "b": 6.468, "c": 7.378, "beta": 107.6}, "sites": [["Cs", "1a", 0, 0, 0], ["K", "1a", 0.3463, 0, 0.6751], ["K", "1b", 0.0871, 0.5, 0.345], ["K", "1b", 0.7411, 0.5, 0.6715], ["Zn", "2c", 0.5523, 0.2518, 0.177], ["Sn", "1a", 0.7634, 0, 0.4371], ["Sn", "1b", 0.327, 0.5, 0.9213]], "relaxed_in": "r²SCAN", "starting_structure": "a calculated one from the Open Quantum Materials Database"}, "ground_state": {"method": "r²SCAN", "program": "our DFT code", "energy_above_hull_meV_per_atom": 13, "magnetic_order": "none"}, "notes_on_the_results": {"notes": ["The highest energy at which Cs 5p holds most of the states is −9.87 eV, and the next band begins 1.55 eV above that. The highest energy at which K 3p holds most of the states is −15.17 eV, and the next band begins 5.15 eV above that.", "The rest of the states lies in shells that aren't named, such as most elements' outer s, or in no orbital, as between the atoms. At the conduction-band bottom it is so large that the named shells are a poor description. Most metals' empty p shells aren't projected on, so their neighbours' counts and shares take in part of that weight.", "The remaining notes are on the crystal's structure and ground state.", "At its size, the gap in r²SCAN is typically 20 to 40% too narrow, by our tests, and can be under half the real one."]}, "run_times": {"this_property": ["Our DFT code, r²SCAN single point with density of states (8 atoms, 100 k-points, 648-point k-mesh for the density of states): 53 s on 16 vCPUs (Intel Xeon)."]}}